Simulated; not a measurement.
{"material": "amorphous Si₆₀La₂₄Al₁₆ oxynitride with 59% N", "nominal_atomic_percent": {"Al": 6.69, "La": 10.04, "N": 34.31, "O": 23.84, "Si": 25.11}, "how_its_cells_were_made": "The learned potential PET-MAD-S 1.6 cooled 6 melts of about 102 atoms (starting temperature 3600 to 4300 K) at 80 to 95 K/ps, with its pressure corrected to DFT's, to 45% of their starting temperature, and then to 300 K in a few ps. VASP, in r²SCAN+rVV10 without spin, then relaxed each glass's atoms and volume at 0 K. Springs kept the hot anions from pairing. So fast a quench leaves more disorder than a real glass has, and the composition may really crystallise or unmix.", "cells": 6, "density": {"method": "The volume that VASP's r²SCAN+rVV10 gave after the learned potential's quench.", "known_error": "It was 4% from the measured density (root mean square) in 45 oxide glasses and dense films.", "g_per_cm3": 4.06}, "thermal_conductivity": {"method": "Calculated by the harmonic theory of Allen and Feldman, in r²SCAN+rVV10 without spin, by our plane-wave PAW DFT code. That relaxed each cell's atoms again at its volume, to 0.003 eV/Å, and found its force constants by perturbation theory, at 500 eV and Γ. They were interpolated to 4×4×4 wavevectors, with the long-ranged forces of the Born charges. A mode's diffusivity sums its couplings to the others by the heat flux, and we gave that sum's delta function a Gaussian's standard deviation of 1.4 to 1.5 meV, which is four spacings of the lower half of the modes. The modes have Bose–Einstein statistics, and the structure is frozen at every temperature. Anharmonicity, the long free paths of sound waves, any electrons' heat and a film's interfaces are left out.", "known_error": "It usually reads low, and it failed its check on films. For about 55 bulk oxide glasses at room temperature, it gave a median 0.8 of the measured value, and 0.65 to 1.1 for eight in ten. About a quarter of those were measured as diffusivities, which we multiplied by our own heat capacities. For 19 oxide and nitride films the median was 0.8 too, but that range was 0.5 to 1.6, and it predicted the changes between one laboratory's films no better than assuming none. In–Zn and In–Ga–Zn oxides read 0.45 to 0.75, and no oxide of Hf or Zr could be checked. Other temperatures are nearly unchecked, and the cold values can be much lower still, as Si₃N₄'s was at 100 K.", "numerical_tests": "In tests on three to fourteen oxide cells each, other k-points, a higher cutoff or HSE06 moved the value at 300 K by under 2%. Twice the atoms moved Al₂O₃'s by 2%, and SiO₂'s by −1 ± 8%. VASP's force constants, with our own sum, agreed within 3% in two cells.", "at_300_k_w_per_m_k": 0.826, "its_standard_error_over_the_cells": 0.02, "by_cell_at_300_k_w_per_m_k": {"1": 0.791, "2": 0.828, "3": 0.753, "4": 0.81, "5": 0.891, "6": 0.881}, "thermal_diffusivity_at_300_k_mm2_per_s": 0.404, "by_temperature_w_per_m_k": {"100 K": 0.347, "150 K": 0.521, "200 K": 0.653, "250 K": 0.752, "300 K": 0.826, "400 K": 0.924, "500 K": 0.984, "600 K": 1.02}}, "minimum_thermal_conductivity": {"method": "Cahill and Pohl's formula, for comparison, with the speeds of sound from Voigt's averages of VASP's r²SCAN+rVV10 elastic constants. For those a learned potential proposed how the ions follow a strain.", "known_error": "For about 75 oxides and nitrides, the value at 300 K was a median 1.0 times the measured one, and 0.7 to 1.6 for eight in ten. Such cells' Young's moduli average about a fifth under the measured ones, so the speeds are probably a tenth low.", "longitudinal_and_transverse_speeds_km_per_s": [6.74, 3.69], "at_300_k_w_per_m_k": 1.2, "at_high_temperature_w_per_m_k": 1.4}, "thermodynamics": {"method": "Our harmonic sums over the same r²SCAN+rVV10 modes of our DFT code, at constant volume.", "known_error": "They weren't checked against measurements. They leave out anharmonicity, expansion, the glass transition and the configurational entropy.", "heat_capacity_j_per_g_k": {"100 K": 0.175, "150 K": 0.278, "200 K": 0.367, "250 K": 0.442, "300 K": 0.503, "400 K": 0.592, "500 K": 0.649, "600 K": 0.687}, "vibrational_entropy_at_300_k_j_per_k_and_mole_of_atoms": 14.8, "zero_point_energy_mev_per_atom": 93.7}, "vibrations": {"method": "Our sums over the same harmonic r²SCAN+rVV10 modes and Allen–Feldman diffusivities of our DFT code, with the cells pooled. A participation ratio is 1 where all atoms share a mode's energy equally.", "known_error": "They weren't checked against measurements. In four cells of various glasses, VASP's wavenumbers agreed within about 5 cm⁻¹ (root mean square). So small a cell describes the lowest band poorly, and overstates a localised mode's participation ratio.", "columns": ["per cent of the modes", "their mean diffusivity in mm²/s", "per cent of the conductivity at 300 K", "their mean participation ratio at Γ", "per cent of the infrared intensity at Γ, by the Born charges of every cell"], "by_wavenumber_per_cm": {"0 to 100": [6.2, 0.57, 13.8, 0.09, 0.9], "100 to 200": [11.9, 0.467, 20.9, 0.29, 3.9], "200 to 300": [12.6, 0.469, 20.4, 0.45, 3.6], "300 to 400": [13.1, 0.443, 18.0, 0.44, 5.3], "400 to 500": [11.4, 0.402, 12.3, 0.44, 8.3], "500 to 600": [9.0, 0.308, 6.3, 0.37, 8.3], "600 to 700": [7.4, 0.198, 2.7, 0.29, 8.7], "700 to 800": [7.5, 0.176, 1.9, 0.23, 14.3], "800 to 900": [7.4, 0.193, 1.6, 0.19, 19.9], "900 to 1000": [7.3, 0.21, 1.3, 0.17, 15.0], "1000 to 1100": [4.3, 0.183, 0.5, 0.1, 7.8], "1100 to 1200": [1.5, 0.094, 0.1, 0.04, 3.1], "1200 to 1300": [0.3, 0.026, 0.0, 0.02, 0.7], "1300 to 1400": [0.1, 0.052, 0.0, 0.02, 0.2]}}, "dielectric_response": {"method": "Perturbation theory in r²SCAN+rVV10 by our DFT code, on a shifted 2×2×2 mesh, with the ions' part from the harmonic modes at Γ. One soft mode can dominate that part in a cell, so these are medians over every cell.", "known_error": "These weren't themselves checked against measurements. In 356 oxide cells both constants were a median 2% above those of a method in VASP, whose static constant erred by about 25% against measured oxides. That one was 1.6 to 1.8 times too high for five of nine films with much La or Zr, and only 0.4 to 0.6 of the four highest measured constants, those of Nb₂O₅, SrTa₂O₆, LaLuO₃ and a bismuth borate.", "electronic_dielectric_constant": 4.01, "static_dielectric_constant": 13.4, "mean_born_charges_e": {"Al": 2.7, "La": 4.05, "N": -2.51, "O": -2.16, "Si": 3.15}}, "run_times": ["r²SCAN+rVV10 relaxation, perturbation theory with a field and Allen–Feldman sums in our DFT code, 6 runs (98 to 105 atoms): 405 to 545 s each on 16 vCPUs (AMD EPYC)."]}